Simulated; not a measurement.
{"formula": "Ca3YS4", "space_group": "Pmmm", "property": "relaxed structure and formation energy", "method": {"name": "r²SCAN", "program": "dft", "known_error": "On compounds other than oxides and halides in our tests, it missed measured formation enthalpies by 0.06 eV per atom and volumes by 1.6% on average. Its competing phases and elements may have used any of our builds. Put on one zero, their energies agreed within 0.13 meV per atom in nine of ten, but about one magnetic run in fifty ended in another state."}, "notes": ["A learned potential took the relaxation's first steps, and DFT finished it. No distortion of lower symmetry was looked for, except any that an order of spins or orbitals brings, so the crystal may be unstable against one.", "The hull is built from a list of measured and predicted phases of these elements, in the same method. Most of those were relaxed by a learned potential and then loosely by DFT, which in a few left the potential's cell as it was.", "In our tests the cohesive energies of 22 transition metals missed by 0.4 eV per atom on average, and a compound carries its elements' errors in proportion.", "The states at the Fermi level are averaged over about 0.1 eV.", "A label such as Ca1 counts that element's sites, in the structure's order.", "The formation energy is relative to fcc Ca, hcp Y (ferromagnetic in r²SCAN, unlike the real metal; the moments lower that metal by about 40 meV per Y atom) and orthorhombic S₈."], "values": {"formation_energy_eV_per_atom": -2.395, "energy_above_hull_meV_per_atom": 17, "cohesive_energy_eV_per_atom": 5.17, "band_gap_eV": 0.0, "states_at_fermi_level_per_eV_per_atom": 0.25, "unenhanced_sommerfeld_coefficient_mJ_per_K2_per_mol_of_atoms": 0.58, "density_g_per_cm3": 3.13, "volume_Å3_per_atom": 22.36, "magnetic_order": "none", "dimensions_of_bonding": 3, "is_polar": false, "nearest_neighbours_Å": {"Y–S": 2.79, "Ca–S": 2.81}, "neighbours": {"Ca1": "6 S (2 at 2.81 and 4 at 2.85 Å) [CaS₆ octahedron]", "Ca2": "6 S (4 at 2.81 and 2 at 2.83 Å) [CaS₆ octahedron]", "Y": "6 S (4 at 2.79 and 2 at 2.81 Å) [YS₆ octahedron]", "S1": "6 Ca at 2.81 Å", "S2": "2 Y at 2.81 Å and 4 Ca at 2.83 Å", "S3": "2 Y at 2.79 Å and 4 Ca (2 at 2.81 and 2 at 2.85 Å)"}, "shortest_distances_of_other_pairs_Å": {"Ca–Ca": 3.97, "Y–Y": 3.97, "Ca–Y": 3.99}, "lowest_mixture_of_other_formulas": [{"formula": "CaS", "space_group": "Fm-3m", "share_of_atoms": 0.625, "formation_energy_eV_per_atom": -2.461, "structure_is_from": "the Materials Project"}, {"formula": "CaY2S3", "space_group": "P-3m1", "share_of_atoms": 0.375, "formation_energy_eV_per_atom": -2.333, "structure_is_by_analogy": true}], "energy_above_that_mixture_meV_per_atom": 17}, "structure": {"cell": {"a": 3.971, "b": 5.628, "c": 8.003}, "sites": [["Ca", "1a", 0, 0, 0], ["Ca", "2t", 0.5, 0.5, 0.2487], ["Y", "1c", 0, 0, 0.5], ["S", "1e", 0, 0.5, 0], ["S", "1g", 0, 0.5, 0.5], ["S", "2s", 0.5, 0, 0.2559]], "relaxed_in": "r²SCAN", "before_relaxation": {"source": "a calculated one, made by putting other elements into a structure from the Materials Project or the Crystallography Open Database and relaxing it with the learned potential PET-OMat", "space_group": "Pmmm", "cell": {"a": 3.989, "b": 5.646, "c": 8.012}, "sites": [["Ca", "1a", 0, 0, 0], ["Ca", "2t", 0.5, 0.5, 0.2487], ["Y", "1c", 0, 0, 0.5], ["S", "1e", 0, 0.5, 0], ["S", "1g", 0, 0.5, 0.5], ["S", "2s", 0.5, 0, 0.2562]]}}, "notes_on_the_results": {"notes": ["Through its 6 S, Ca1 shares edges with 10 Ca and 2 Y, and corners with 2 Ca (Ca–S–Ca 180°) and 4 Y. Through its 6 S, Ca2 shares edges with 8 Ca and 4 Y, and corners with 6 Ca (Ca–S–Ca 178 to 180°). Through its 6 S, Y shares edges with 10 Ca and 2 Y, and corners with 4 Ca and 2 Y (Y–S–Y 180°).", "Another structure of this formula, one from Alexandria in space group Cmmm, lies 3 meV per atom below the crystal, which counts as a tie, and has nearly the same volume.", "No lower state came from starting with parallel or opposed spins."]}, "run_times": {"relaxation_and_ground_state": ["The learned potential PET-MAD, first guess at the structure, which DFT may not use (8 atoms): 9 s on 4 vCPUs (AMD EPYC).", "r²SCAN single point, 9 runs (8 atoms): from 8 s (200 k-points, light settings) to 15 s (490 k-points) on 4 vCPUs (AMD EPYC), summing to 94 s.", "r²SCAN single point, 4 runs (16 atoms, spin-polarised, light settings): from 7 s (5×5×5 k-mesh) to 10 s (100 k-points) on 16 vCPUs (AMD EPYC), summing to 35 s.", "r²SCAN relaxation (8 atoms, 210 k-points, 4 steps): 8 s on 16 vCPUs (AMD EPYC).", "r²SCAN single point with band energies (8 atoms, 240 k-points, bands at 240 k-points): 8 s on 16 vCPUs (AMD EPYC).", "Together these used 20 vCPU-minutes."]}}